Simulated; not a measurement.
{"formula": "Ta7B4C4", "space_group": "Immm", "property": "orbital make-up of the electronic states", "method": {"name": "r²SCAN, with Löwdin's projections of the states", "program": "our DFT code", "known_error": "In our tests on 61 crystals, our DFT code and VASP agreed within 0.05 eV on a centre and 1 point on a share nine times in ten, but another choice of orbitals often changes a share by 10 to 60% of itself, and typically moves a centre by 0.1 eV, or by 0.3 for an early metal's d and 0.7 for a metal's p."}, "notes": ["Our DFT code projects the states on free atoms' orbitals, made orthogonal by Löwdin's method, and our own script averages over energy, so counts and shares are approximate.", "A shell's centre is the mean energy of the middle 80% of its filled states, over all its element's atoms, and its marks are the means around their 10% and 90% points. Its count includes its share of the bonds, so a formally empty shell has one too.", "Energies are from the Fermi level, and states are counted down to −17 eV. A shell may have gaps between its marks, so its centre is a mean and needn't be a level. Weight in a distant band can pull a mark far out, and the centre too.", "Densities of states are of both spins, and are converged to about 5%, except beside narrow peaks and in dips. Those at the Fermi level are averaged over about 0.1 eV, so beside a steep edge they take in its tail.", "The rest of the states lies in shells that aren't named, such as most elements' outer s, or in no orbital, as between the atoms. Most metals' empty p shells aren't projected on, so their neighbours' counts and shares take in part of that weight.", "These states are calculated without spin–orbit coupling, which would split Ta 5d."], "structure": {"cell": {"a": 3.138, "b": 3.208, "c": 32.085}, "sites": [["Ta", "2a", 0, 0, 0], ["Ta", "4j", 0.5, 0, 0.0816], ["Ta", "4j", 0.5, 0, 0.2141], ["Ta", "4j", 0.5, 0, 0.3537], ["B", "4i", 0, 0, 0.4716], ["B", "4j", 0.5, 0, 0.4417], ["C", "4j", 0.5, 0, 0.1476], ["C", "4j", 0.5, 0, 0.2848]], "relaxed_in": "r²SCAN", "starting_structure": "a calculated one, made by putting other elements into a structure from the Materials Project or the Crystallography Open Database and relaxing it with the learned potential PET-OMat"}, "values": {"filled_shells": {"Ta 5d": {"electrons_per_atom": 3.8, "centre_eV": -4.5, "lower_mark_eV": null, "upper_mark_eV": -1.0}, "B 2p": {"electrons_per_atom": 2.5, "centre_eV": null, "lower_mark_eV": null, "upper_mark_eV": -2.8}, "C 2p": {"electrons_per_atom": 3.4, "centre_eV": -5.04, "lower_mark_eV": -7.2, "upper_mark_eV": -2.3}}, "states_at_the_fermi_level_per_eV_per_atom": 0.17, "mean_states_per_eV_per_atom_in_ranges_from_the_fermi_level": {"−1.5 to 0 eV": 0.27, "−0.3 to 0 eV": 0.16, "0 to 0.3 eV": 0.19, "0 to 1.5 eV": 0.3}, "shares_at_the_fermi_level_percent": {"Ta 5d": 78, "C 2p": 9, "B 2p": 9, "the rest": 4}, "states_at_the_fermi_level_per_eV_per_atom_of_its_element": {"Ta 5d": 0.29, "B 2p": 0.057, "C 2p": 0.06}}, "ground_state": {"method": "r²SCAN", "program": "our DFT code", "energy_above_hull_meV_per_atom": 0, "magnetic_order": "none"}, "notes_on_the_results": {"notes": ["Part of B 2p lies far down, among the s bands, which pull its lower mark down to −10.3 eV, and can pull its centre too, which comes out at −5.66 eV, so neither is given as a value.", "Part of Ta 5d lies far down, among the s bands, which pull its lower mark down to −10.1 eV, so that isn't given as a value.", "Within 1.5 eV of the Fermi level the density of states, per eV and atom and averaged over about 0.1 eV, is highest (0.45) at −1.25 eV. It stays above half of that from −1.58 to −0.83 eV, which reaches beyond those 1.5 eV. Within 1.5 eV of the Fermi level it is lowest (0.16) at −0.15 eV."]}, "run_times": {"this_property": ["Our DFT code, r²SCAN single point with density of states (15 atoms, 11×11×11 k-mesh, 21×21×21 k-mesh for the density of states): 86 s on 16 vCPUs (AMD EPYC)."]}}